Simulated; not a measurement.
{"formula": "RbTaB2O6", "space_group": "Pmn2_1", "property": "spin–orbit splittings at the band edges", "method": {"name": "r²SCAN with spin–orbit coupling", "program": "dft", "known_error": "In our tests on 11 semiconductors with no atom heavier than tellurium, r²SCAN's split-off energies were typically 5% under the measured ones (in Carrier and Wei, arXiv:cond-mat/0403409), while its gaps are usually too narrow, and its spin splittings have had only one test against measurement (Sakano et al., arXiv:1205.3005)."}, "notes": ["The bands, and so the gap, were made self-consistent with spin–orbit coupling, with no atom moved.", "Coordinates of k are in the reciprocal axes of the conventional cell.", "The remaining notes are on the crystal's structure and ground state.", "In a wide-gap oxide of Ti, V, Nb, Ta, Mo or W, the gap in r²SCAN is typically 0 to 15% below the measured edge of absorption, by our tests."], "structure": {"cell": {"a": 7.492, "b": 3.905, "c": 9.556}, "sites": [["Rb", "2a", 0, 0.0475, 0], ["Ta", "2a", 0, 0.3527, 0.3947], ["B", "4b", 0.1652, 0.5158, 0.682], ["O", "2a", 0, 0.545, 0.7492], ["O", "2a", 0, 0.8788, 0.3956], ["O", "4b", 0.1813, 0.3945, 0.55], ["O", "4b", 0.1906, 0.3779, 0.2553]], "relaxed_in": "r²SCAN", "starting_structure": "a calculated one from the Materials Project"}, "values": {"r²SCAN_gap_without_the_coupling_eV": 4.13, "r²SCAN_gap_with_the_coupling_eV": 4.07, "valence_top_at": "zone-boundary point k = (0, 0.5, 0)", "conduction_bottom_at": "near k = (0.08, 0, 0)", "valence_spin_splitting_meV": 0, "valence_spin_splitting_coefficient_α_eV_Å": 0.07, "conduction_spin_splitting_meV": 40, "conduction_spin_splitting_coefficient_α_eV_Å": 0.29}, "ground_state": {"method": "r²SCAN", "program": "dft", "energy_above_hull_meV_per_atom": 0, "magnetic_order": "none"}, "notes_on_the_results": {"notes": ["Without the coupling, neither edge is a threefold level that lies clear of the other bands, so no split-off energy is given.", "Spins at the valence edge: the band's two branches lie within 1 meV of each other. Near the zone-boundary point k = (0, 0.5, 0) they part by 2αk, with a linear coefficient α of 0.07 eV Å along [1 0 0] and next to nothing across it. The spins keep mostly to one axis, along [0 1 0]. Their component along it makes up 100% of their squared length, with each direction of k weighted by its splitting squared. Rashba's pattern makes up 48% of the spins' squared length, with the same weights.", "Spins at the conduction edge: the band's two branches lie 40 meV apart. The edge lies 0.070 Å⁻¹ from Γ, where time reversal makes them meet, and 8.5 meV lower than the band there. Near Γ they part by 2αk, with a linear coefficient α of 0.29 eV Å along [1 0 0] and next to nothing across it. The spins keep mostly to one axis, along [0 1 0]. Their component along it makes up 100% of their squared length, with each direction of k weighted by its splitting squared. Rashba's pattern makes up 48% of the spins' squared length, with the same weights."]}, "run_times": {"this_property": ["r²SCAN+SOC single point with band energies (20 atoms, 36 k-points, with a search for the band edges over many further k-points): 70 s on 16 vCPUs (Intel Xeon)."]}}